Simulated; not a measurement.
{"step": "Ta(CH3O)(NH2)* → Ta(CH3O)* + NH2*", "face": "ε-TaN(10-11)", "about": "Part of a network of reactions for the thermal atomic layer deposition of TaN on itself. The slab was cut from the crystal at rev-vdW-DF2's lattice (a = 5.210, c = 2.913 Å), and is 9.2 Å thick, with its lowest 58% of atoms held and N outermost. In rev-vdW-DF2 it had the lowest surface energy of 12 endings with the film's own formula, of 4 low-index faces that aren't polar, each in its smallest cell. In rev-vdW-DF2's tests of this slab with Cl, CO and an adatom, a finer k-mesh than the energies' moved an energy of adsorption by up to 0.02 eV (0.7%), a wider cell (where the site was the same) by 0.006 eV (0.3%), and more held layers by 0.03 eV (1.1%), where the percentages are of those energies' mean size. Vibrations are taken on a rigid slab, so by the reduced mass the stretch of a bond to one of its N, other than H's, can be a quarter or more too low. The film is taken to be this form of the crystal, though it may grow in another, or be amorphous.", "method": "Plane-wave PAW DFT in our DFT code. rev-vdW-DF2 made the structures and vibrations, from starts that learned potentials proposed, and r²SCAN+rVV10, optB88-vdW and RPBE are single points on those structures. optB88-vdW is close kin to rev-vdW-DF2, so their agreement shows little, and RPBE has no dispersion, so it binds large fragments too weakly. A star marks what is adsorbed. Each fragment is alone in its cell on a clean face, where a film that grows is crowded and rough. Energies are electronic, with no zero-point energy unless they say so. The slab is Ta48N48, with its lowest 56 atoms held, in a cell of 1.12 nm² by 27.5 Å, with a dipole correction. Its k-mesh is 2×2 shifted for structures and 3×3 shifted for energies, which are extrapolated from a Gaussian smearing of 0.2 eV. Each energy had a search for lower electronic states. rev-vdW-DF2's also tested for a magnet, and the other methods have spin only where it found one. Wavenumbers are with the slab held still, so by the reduced mass the stretch of a bond to one of its atoms is too low, by up to about half where that atom is much the lighter. Reactants and products are each at their lowest found, and apart, from runs that aren't among those timed here. Atoms count as bonded within 1.22 times the sum of their covalent radii plus 0.1 Å, and hollows of different stacking aren't told apart.", "search": "The learned potential PET-MAD began 18 scans and 40 guesses with the bonds half made, and refined the lowest, which it also tried at 24 other places. Another learned potential climbed from 32 copies of the lowest tops. DFT tried 2 of the lowest paths, and a lower one may exist. Moves between sites and conformers are taken to be faster than the step. One calculator jumped between all these structures, which is the likely cause of any warning on its trajectory's energy.", "known_errors": ["Against 15 barriers of small molecules on Ru, Rh, Ir and NiAl, derived from measurements (three are those of functionals that match molecular beams, one of them RPBE), the mean absolute error was 0.41 eV (46% of the mean size) in rev-vdW-DF2, 0.50 (55%) in r²SCAN+rVV10, 0.35 (39%) in optB88-vdW and 0.16 (18%) in RPBE. On average rev-vdW-DF2 put the 7 from the gas 0.56 eV (77%) too low, the 5 splittings on the surface 0.29 eV (31%) too low and the 3 recombinations 0.28 eV (22%) too high. In rev-vdW-DF2, 29 differences between them of over 0.2 eV (0.87 on average) were 58% off, and 86% had the right sign. So rev-vdW-DF2 missed our pass mark (0.2 eV and 25%, with differences under 50% off and 85% right in sign). RPBE met it. Trends between faces are barely tested. No measured case had a halogen, a precursor or a large ligand, or was on Mo or a silicide.", "In all 26 whole reactions that were checked against tabulated enthalpies (of metal halides, carbonyls and RuO₄), all four methods put the way from the gaseous precursor to the film too far uphill, by a mean 1.6 to 1.9 eV a molecule (47% to 57% of the mean size). Their spread doesn't show this error, and how it's shared among the steps is unknown.", "A random 162 steps were searched again on PET-MAD alone, about three times as hard and from another seed. In rev-vdW-DF2 its top was over 0.1 eV lower (about 14% of a typical barrier) in 24, and that much higher in 11. Only 10 of the lower ones were converged saddles that lead to the products, and those were at most 0.5 eV lower.", "As a test of the program alone, VASP made r²SCAN+rVV10 single points on the same structures for 1099 steps of smaller fragments without spin. Its barriers differed from our DFT code's by a mean 0.004 eV (0.6% of their mean size), and by at most 0.03."], "outcome": "The top is a saddle that was converged on DFT's forces, with a negative curvature along its mode. DFT relaxations from its two sides gave the structures before and after it. Those could stop at 0.05 eV/Å, so either may be a shelf and no true minimum.", "top_above_the_reactants_eV": {"rev-vdW-DF2": 0.68, "r²SCAN+rVV10": 0.69, "optB88-vdW": 0.65, "RPBE": 0.64, "range": "0.05 eV, 8% of their mean size (0.04 eV without RPBE)"}, "reaction_energy_eV": {"rev-vdW-DF2": -0.12, "r²SCAN+rVV10": -0.11, "optB88-vdW": -0.15, "RPBE": -0.13, "range": "0.04 eV, 31% of their mean size (0.04 eV without RPBE)", "signs": "agree"}, "rates": {"about": "By transition-state theory, at kT/h over the highest in free energy of the top and the two sides, with no tunnelling, diffusion or count of equivalent paths. Where two fragments meet, a constant is per site, and is to be multiplied by both coverages. The adsorbate's atoms vibrate harmonically on a rigid slab, with imaginary modes and those under 50 cm⁻¹ raised to that, which understates the entropy of what is loosely bound.", "°C": [200, 300, 400], "forward": {"rev-vdW-DF2_zero_point_change_to_the_top_eV": -0.03, "rev-vdW-DF2_prefactor_over_the_top_at_300_°C_per_s": "7.4e+12", "log10_rate_constant_per_s": {"rev-vdW-DF2": [5.9, 7.2, 8.1], "r²SCAN+rVV10": [5.8, 7.1, 8.0], "optB88-vdW": [6.2, 7.4, 8.3], "RPBE": [6.3, 7.5, 8.3], "range": [0.5, 0.4, 0.3], "range_without_RPBE": [0.4, 0.3, 0.3]}}, "backward": {"rev-vdW-DF2_zero_point_change_to_the_top_eV": -0.04, "rev-vdW-DF2_prefactor_over_the_top_at_300_°C_per_s": "6.5e+12", "log10_rate_constant_per_s": {"rev-vdW-DF2": [4.7, 6.1, 7.2], "r²SCAN+rVV10": [4.6, 6.1, 7.1], "optB88-vdW": [4.6, 6.1, 7.1], "RPBE": [5.0, 6.4, 7.3], "range": [0.4, 0.3, 0.2], "range_without_RPBE": [0.1, 0.0, 0.1]}}}, "in_rev-vdW-DF2": {"apart": {"Ta(CH3O)(NH2)*": "Ta to 2 N and 4 Ta; N to 1 Ta", "Ta(CH3O)*": "Ta to 2 N and 4 Ta", "NH2*": "N to 2 Ta"}, "along_the_path": {"before": {"eV_against_the_top_on_the_structures_mesh": -0.59, "parting_Ta1–N7_Å": 2.16, "bonded": "Ta to 2 N and 4 Ta; N to 1 Ta"}, "top": {"eV_against_the_top_on_the_structures_mesh": 0.0, "parting_Ta1–N7_Å": 3.16, "bonded": "Ta to 2 N and 4 Ta; N to 1 Ta"}, "after": {"eV_against_the_top_on_the_structures_mesh": -0.85, "parting_Ta1–N7_Å": 4.28, "bonded": "Ta to 2 N and 4 Ta; N to 2 Ta"}}, "at_the_top": {"bonds_to_the_slab_Å": {"Ta1–N(s)": [2.02, 2.06], "Ta1–Ta(s)": [2.88, 2.88, 3.12, 3.31], "N7–Ta(s)": [2.1]}, "own_bonds_Å": {"C2–H3": 1.1, "C2–H4": 1.1, "C2–H5": 1.1, "Ta1–O6": 1.89, "C2–O6": 1.4, "N7–H8": 1.02, "N7–H9": 1.02}, "bader_charge_e": 0.36, "bader_charges_e": {"Ta1": 1.47, "C2": 0.55, "H3": 0.02, "H4": 0.02, "H5": 0.01, "O6": -1.17, "N7": -1.26, "H8": 0.36, "H9": 0.36}, "work_function_eV": {"clean": 4.28, "with_it": 3.6}, "d_band_centre_of_the_bonded_atoms_when_clean_eV": 0.95, "largest_move_of_a_slab_atom_Å": 0.22, "wavenumbers_cm-1": "124i 30 32 44 91 131 169 173 197 211 488 493 570 607 622 1136 1138 1154 1426 1438 1443 1474 2913 2977 2986 3345 3451", "structure_Å": "Ta1 0.00 0.00 1.01; C2 0.49 0.33 4.21; H3 -0.30 -0.02 4.90; H4 1.44 -0.15 4.49; H5 0.60 1.42 4.32; O6 0.15 -0.01 2.89; N7 1.06 2.97 1.13; H8 0.53 3.39 1.89; H9 1.97 2.64 1.46; Ta(s) -1.73 0.20 -1.28; Ta(s) 0.26 -2.48 -0.86; Ta(s) 0.21 2.78 -0.78; N(s) 0.36 0.73 -0.88; Ta(s) 2.45 0.04 -0.51; N(s) -1.23 -1.36 0.17"}}, "run_times": ["a search for a fragment's poses with the learned potential PET-MAD (105 atoms): 879 s on 16 vCPUs (Intel Xeon).", "a search for a step's saddles with the learned potential PET-MAD (105 atoms): 620 s on 16 vCPUs (Intel Xeon).", "rev-vdW-DF2 search for a saddle and its ends in our DFT code, with the learned potential PET-MAD choosing the steps (105 atoms): 1,241 s on 16 vCPUs (AMD EPYC).", "rev-vdW-DF2 relaxation of a slab in our DFT code (96 atoms): 72 s on 16 vCPUs (AMD EPYC).", "rev-vdW-DF2 single point on a slab in our DFT code, with a search for lower electronic states, 3 runs (96 to 105 atoms): 88 to 674 s each on 16 vCPUs (AMD EPYC, Intel Xeon).", "r²SCAN+rVV10 single point on a slab in our DFT code, with a search for lower electronic states, 2 runs (96 to 105 atoms): 280 to 817 s each on 16 vCPUs (AMD EPYC, Intel Xeon).", "optB88-vdW single point on a slab in our DFT code, with a search for lower electronic states, 2 runs (96 to 105 atoms): 109 to 127 s each on 16 vCPUs (AMD EPYC, Intel Xeon).", "RPBE single point on a slab in our DFT code, with a search for lower electronic states, 2 runs (96 to 105 atoms): 103 to 302 s each on 16 vCPUs (Intel Xeon).", "searches for saddles and their ends with a learned potential, and not DFT (105 atoms): 36 s on one shared H100.", "rev-vdW-DF2 force constants of an adsorbate by finite differences in our DFT code, 2 runs (105 atoms): 641 to 2,708 s each on 16 vCPUs (AMD EPYC, Intel Xeon)."]}